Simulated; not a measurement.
{"formula": "GeTa2O6", "space_group": "Cc", "property": "large polarons", "method": {"name": "r²SCAN, by Fröhlich's model and Feynman's solution of it, from the band masses, the Born charges and the vibrations at Γ", "program": "dft", "known_error": "In our tests on six simple semiconductors and halides, the electrons' coupling lay within 20% of the value that follows from measurements in five (listed by Devreese, arXiv:cond-mat/0004497) and was half of it in CuCl (whose measured phonon we took from memory), and holes, edges of d or f bands and compounds of Pb, Bi or Po weren't tested."}, "notes": ["Spin–orbit coupling is left out. Where an edge is made of the levels of Ta, other than s levels, it can change that carrier's mass severalfold, and the other values change with the mass.", "Masses are in electron masses, at the polar phonons' energy from each band edge, and α is the Fröhlich coupling. The model leaves out short-range forces, which can trap a carrier whatever its α.", "Here k is in the reciprocal vectors of the cell that is given.", "The remaining notes are on the crystal's structure and ground state.", "The gap in r²SCAN is typically 20 to 30% too narrow, by our tests."], "values": {"electron_frohlich_coupling": null, "electron_polaron_binding_meV": null, "electron_polaron_mass_m_e": null, "hole_frohlich_coupling": 3.69, "hole_polaron_binding_meV": 303, "hole_polaron_mass_m_e": 7.5, "mean_longitudinal_polar_phonon_meV": 78}, "structure": {"cell": {"a": 16.9, "b": 4.856, "c": 5.547, "beta": 90.03}, "sites": [["Ge", "4a", 0, 0.1912, 0], ["Ta", "4a", 0.1637, 0.2474, 0.3718], ["Ta", "4a", 0.3268, 0.2544, 0.0341], ["O", "4a", 0.0618, 0.0775, 0.2991], ["O", "4a", 0.1348, 0.4578, 0.6354], ["O", "4a", 0.2103, 0.0627, 0.0495], ["O", "4a", 0.2738, 0.436, 0.3448], ["O", "4a", 0.3502, 0.044, 0.7607], ["O", "4a", 0.4235, 0.4244, 0.0804]], "relaxed_in": "r²SCAN", "starting_structure": "a guess, made by putting other elements into another crystal's structure, and relaxing or resizing it with learned potentials"}, "ground_state": {"method": "r²SCAN", "program": "dft", "energy_above_hull_meV_per_atom": 18, "magnetic_order": "none"}, "notes_on_the_results": {"notes": ["ε∞ is 5.27 and ε₀ is 32.4, and 1/ε∞ − 1/ε₀, as a mean over directions, is 0.158. The longitudinal polar modes that screen most lie between 44 and 113 meV.", "Electrons, at a point near k = (1, 0.22, −0.12): the conductivity mass is 2.5, and α uses ⟨√m⟩² = 3.0. Summed over the polar modes, α is 3.71, and with a mean phonon of 78 meV the length √(ħ/2mω) is 4.0 Å. The polaron is bound by 304 meV, and its mass is 7.8. With the band's anisotropy, the coupling adds to the polaron's mass, to first order, as α = 5.04 would in a round band. By direction and band, the masses run from about 0.91 to 9.8 or more, so one mass stands for them only roughly. So heavy a carrier, with so short a length, may really be a small polaron, which this model doesn't describe. Many carriers would lie further from the edge than the band was followed, so the conductivity mass and the polaron's mass are rough. The band is no ellipsoid, and by a rough estimate its warping could change the polaron's mass by over a fifth. None of these numbers for the electrons counts as a value, since in r²SCAN another valley at a point near k = (0.11, 0.1, 0), or a flat stretch of the band, lies within 0.05 eV of their edge, and the model leaves that out.", "Holes, at a point near k = (1, 0.11, 0): the conductivity mass is 2.5, and α uses ⟨√m⟩² = 3.0. Summed over the polar modes, α is 3.69, and with a mean phonon of 78 meV the length √(ħ/2mω) is 4.1 Å. The polaron is bound by 303 meV, and its mass is 7.5. With the band's anisotropy, the coupling adds to the polaron's mass, to first order, as α = 4.81 would in a round band. By direction and band, the masses run from about 0.99 to 8.2 or more, so one mass stands for them only roughly. So heavy a carrier, with so short a length, may really be a small polaron, which this model doesn't describe. The band is no ellipsoid, and by a rough estimate its warping could change the polaron's mass by a tenth to a fifth.", "Each band within 0.12 eV of an edge is calculated out to 0.4 Å⁻¹ from it, and interpolated smoothly between the calculated directions. The conductivity mass is from the carriers' mean squared speed in those bands, by Boltzmann's weights. Their kT is set to two fifths of the phonons' energy, so that a parabolic band's current would be carried at that energy.", "For the coupling and the range of masses, a band is taken as a parabola in each direction, which understates α and the polaron's mass where it flattens further out. Where it doesn't reach the phonons' energy, the parabola is fitted where it comes nearest to that, and is rough. In the coupling, a split-off band counts by its Boltzmann factor at 300 K, or is left out if it's over 0.04 eV away and flat in some direction. A polaron's mass is the conductivity mass times the factor that Feynman's whole solution gives for the ellipsoid that best fits its band."]}, "run_times": {"this_property": ["r²SCAN DFPT Γ-point phonons, permittivity and Born charges with their ground state (18 atoms, 72 k-points, further k-points of its own for the field's response): 71 s on 16 vCPUs (AMD EPYC).", "r²SCAN single point with band energies, 2 runs (18 atoms, 36 k-points): 21 s (bands at 197 k-points) and 32 s (bands at 393 k-points) on 16 vCPUs (AMD EPYC).", "r²SCAN single point with band energies, 4 runs (18 atoms, 36 k-points): from 8 s (bands at 1 k-point) to 15 s (bands at 15 k-points) on 4 vCPUs (AMD EPYC), summing to 49 s.", "Together these used 36 vCPU-minutes."]}}